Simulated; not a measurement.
{"film": "amorphous In–Ga–Zn oxide (In:Ga:Zn = 10:1:1)", "defect": "an oxygen vacancy", "method": "Plane-wave PAW DFT in VASP 6.6.1, with the potentials In_d, Ga_d_GW, Zn, O and H, at 450 eV, in a periodic amorphous cell of about 72 metal atoms, made self-consistent at the one k-point (¼, ¼, ¼). Each run begins with a rough one in PBEsol, which in a charged cell gives a BRMIX warning, as it starts from neutral atoms. Every run is a single point at a structure that r²SCAN relaxed in our DFT code, in a cell that a learned potential had quenched. A defect's structure is a minimum from a search about one site. It needn't be the lowest there, nor its charge the stable one. The cell has one defect for about 100 O, and a uniform background cancels any charge. Its O are matched to the perfect film's by the least movement, which also names any vacant site, and a distance from the defect is from the nearest of that site and its H. r²SCAN and LAK are meta-GGAs, and HSE06 is a screened hybrid. A shift is a core electron's binding energy, as XPS sees it, less its element's mean in the perfect cell. An initial-state shift has no hole, and is that of the depth of r²SCAN's 1s level, for the metals too. A shift with the hole comes from the cost in total energy of taking an electron from one atom's O 1s, In 3d, Ga 2p or Zn 2p shell and out of the cell, while the valence electrons relax, without spin, and the atoms and the other core electrons are held. That cost less the 1s level's depth is set against its mean over eight O, or two atoms of that metal, drawn at random from the perfect cell, and the difference is added to the initial-state shift. A defect's cell is aligned with the perfect one on the levels of the half of the atoms that lie furthest from the defect. The atoms described are any hydroxyl's O, the nearest metal to any H on metal and, where electrons are trapped, the nearby metal or pair of metals whose spheres gain most s electrons in r²SCAN. Beside an H, those must also match the metals that hold the electrons in our DFT code. If that leaves no O or no metal, the most changed one is added, which is that within 4 Å whose 1s level the defect moves most, up or down. In, Ga and Zn count as bonded to O within 2.65, 2.35 and 2.5 Å, and to H within 2.45, 2.2 and 2.25, and H to O within 1.3.", "film's_making": "The film is modelled by 7 cubic, periodic and stoichiometric cells of 177 atoms, with no surface and no hydrogen of their own. A learned potential cooled each from a melt, at 30 K/ps from 1,900 to 700 K, at no pressure. Most compositions were cooled more slowly, but those like this one then tend to crystallise. 1 more of this film's cells was dropped for beginning to crystallise. r²SCAN relaxed the cells to zero pressure, though a cube keeps a shear stress of about 1 GPa, and aged them: it put a vacancy (neutral, and +2) or a proton at each O, or a hydride beside each metal atom, relaxed, undid that and relaxed again, and kept any form that was over 0.04 eV lower with no O–O or metal–metal bond. A wider search can still find lower ones. A sputtered or ALD film isn't made so, and its structure may differ.", "known_errors": "An initial-state shift can have the wrong sign beside a defect: in our first 450 or so defects, r²SCAN's hole added 0.4 to 1.0 eV at a hydroxyl, and took 0.3 to 1.0 eV from a metal with trapped electrons, 0.2 ± 0.1 from a hydride's metal and 0.1 ± 0.2 from an O beside a vacancy. Beside a charged defect that was alone, with no free carriers, the shifts would be roughly 0.2 eV higher for each positive charge and lower for each negative one, which can be 100% of them, and that isn't added. The few drawn atoms leave the zero of the shifts with a hole unsure by about 0.04 eV, or 8% of a shift of 0.5 eV. In five defects' cells, a cutoff of 600 eV or four k-points moved r²SCAN's shifts by at most 0.01 eV, or 2% of their mean size. Between gases, such shifts were within about 5% of those of PySCF with all electrons, though each metal had only two or three gases. No larger cell was tried, and no second code has repeated a film.", "lab_check": "Against hydroxyls' measured O 1s shifts in eight crystalline hydroxides and oxyhydroxides, r²SCAN's were 14% (0.16 eV) off on average, mostly too small, which passes our bar of 25%. LAK's and HSE06's were 12% off. In amorphous InGaZnO₄, ZnGa₂O₄ and ZnAl₂O₄, seven separations of O 1s from a metal's line, less the same in that metal's own oxide, were 92% (0.23 eV) off in r²SCAN, which misses that bar, though the sources themselves scatter by 0.1 to 0.3 eV. The shifts of metal–metal bonds in GaSe and InSe had the right sign and were 33% too small, but are too few for a test. No shift at a vacancy or a hydride was checked.", "series": "XPS shifts: oxygen vacancies in amorphous In–Ga–Zn oxide (In:Ga:Zn = 10:1:1)", "cell": {"name": "cell 3, site 150", "atoms_with_no_defect": "In60 Ga6 Zn6 O105", "side_Å": 13.24, "film's_density_g/cm³": 6.57}, "charge": "+2", "metals_about_the_vacant_site_in_the_perfect_film": "In2Zn", "atoms_within_4_Å_of_the_defect_or_described_below,_by_their_numbers_in_this_cell,_xyz_in_Å": "the vacant site: 0.00 0.00 0.00; In 13: -1.66 1.32 -0.09; Zn 70: 0.27 -0.19 -2.13; O 118: 0.15 1.96 -1.13; O 82: -1.63 -0.44 -1.68; In 26: 0.34 -2.17 1.36; O 156: 2.29 0.07 -1.67; O 124: -0.02 2.35 1.61; O 153: -2.70 -0.03 1.17; O 78: 1.02 -0.89 2.90; O 163: -1.02 -3.04 -0.25; O 158: 2.61 1.44 1.43; O 110: 0.83 -2.18 -2.35; In 19: 1.53 2.96 0.31; O 74: 1.77 -2.86 0.05; In 21: 0.91 1.14 3.05; O 127: -1.37 -2.56 2.43; O 147: -1.40 0.74 3.50; O 146: -2.68 2.14 -1.81; In 34: 3.84 0.56 -0.19; In 22: -2.36 -2.50 -1.83", "about_this_form": ["The perfect film here is a lower form of the cell, to which the search for this defect led, though the drawn atoms are the first form's."], "atoms": [{"line": "O 1s of atom 82", "is": "the most changed O within 4 Å", "neighbours_(and_how_many_O_each_metal_has)": "Zn at 1.98 Å (5 O), In at 2.19 Å (5 O), In at 2.24 Å (6 O), In at 2.37 Å (6 O)", "from_the_defect_Å": 2.38, "in_the_perfect_film": "Zn at 2.04 Å (5 O), In at 2.08 Å (5 O), In at 2.09 Å (6 O)", "moved_from_there_Å": 0.76, "initial-state_shift_in_r²SCAN_eV": -0.11, "of_which_the_change_from_the_perfect_film_eV": 0.58, "shift_with_the_hole_eV": {"r²SCAN": -0.28, "LAK": -0.27, "HSE06": -0.3}}, {"line": "In 3d of atom 26", "is": "the most changed metal within 4 Å", "neighbours": "O at 2.05, 2.05, 2.11, 2.28 and 2.31 Å; nearest metal Zn at 3.06 Å", "from_the_defect_Å": 2.58, "in_the_perfect_film": "O at 2.03, 2.06, 2.09, 2.22 and 2.35 Å; nearest metal Zn at 3.08 Å", "moved_from_there_Å": 0.55, "initial-state_shift_in_r²SCAN_eV": 0.23, "of_which_the_change_from_the_perfect_film_eV": 0.73, "shift_with_the_hole_eV": {"r²SCAN": 0.18, "LAK": 0.16, "HSE06": 0.21}}], "other_atoms_within_4_Å": {"columns": "the atom (and its neighbours), its distance from the defect in Å, its initial-state shift in r²SCAN, and the change in that from the perfect film, in eV", "rows": ["In 13 (6 O, was 5 O) 2.13 0.21 0.23", "Zn 70 (5 O) 2.16 0.20 0.60", "O 118 (In3Zn, was In3) 2.26 0.14 0.57", "O 156 (In3Zn) 2.83 -0.05 0.39", "O 124 (In4) 2.85 -0.13 -0.23", "O 153 (In2Ga) 2.94 -0.29 0.13", "O 78 (In3) 3.20 0.20 0.19", "O 163 (In3Zn) 3.22 -0.28 0.28", "O 158 (In4) 3.30 0.19 0.01", "O 110 (In2Zn2) 3.31 -0.23 0.04", "In 19 (6 O) 3.35 -0.20 0.13", "O 74 (In3) 3.36 -0.43 0.31", "In 21 (6 O) 3.38 0.10 -0.14", "O 127 (In3Zn) 3.79 -0.32 -0.02", "O 147 (In4) 3.84 0.01 -0.06", "O 146 (In4, was In3) 3.87 -0.59 -0.32", "In 34 (6 O) 3.89 0.28 0.10", "In 22 (5 O, was 6 O) 3.89 0.02 0.31"]}, "initial-state_shifts_in_r²SCAN_of_the_cell's_104_O": {"mean_change_from_the_perfect_film_of_the_13_within_4_Å_eV": 0.14, "greatest_eV": {"here": 0.85, "at_the_same_sites_in_the_perfect_film": 0.88}, "number_over_+0.8_eV": {"here": 1, "at_the_same_sites_in_the_perfect_film": 1}}, "rough_addition_to_the_shifts_beside_the_defect_if_it_were_alone,_with_no_background_or_free_carriers,_as_a_point_charge_in_the_film's_calculated_static_permittivity_eV": 0.35, "mean_seconds_for_one_hole_on_16_vCPUs,_with_the_last_two_starting_from_r²SCAN's_orbitals": {"the start in PBEsol": 369, "r²SCAN": 687, "LAK": 967, "HSE06": 3164}, "run_times": ["r²SCAN ground state, with core levels and field gradients, in VASP, 2 runs (176 to 177 atoms): 668 to 779 s each on 16 vCPUs (AMD EPYC, Intel Xeon).", "single points with a core hole in r²SCAN, then LAK, then HSE06, in VASP, 2 runs (176 atoms): 4,497 to 5,882 s each on 16 vCPUs (AMD EPYC).", "LAK ground state, with core levels and field gradients, in VASP (176 atoms): 1,065 s on 16 vCPUs (AMD EPYC).", "HSE06 ground state, with core levels and field gradients, in VASP (176 atoms): 3,079 s on 16 vCPUs (AMD EPYC)."]}